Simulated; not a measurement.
{"formula": "La2Si3O9", "space_group": "C2/m", "property": "band gap under pressure", "method": {"name": "r²SCAN, from cells of slightly less and more volume with the shape and atoms relaxed, at 0 K", "program": "dft", "known_error": "In our tests of r²SCAN on nine mostly stiff crystals without moments, the gap's dE/d ln V was on average 1.0 eV from the measured one and its dE/dP 7 meV per GPa, though a soft crystal's error per GPa can be many times that."}, "notes": ["The remaining notes are on the crystal's structure and ground state.", "The gap in r²SCAN is typically 20 to 30% too narrow, by our tests."], "caution": "The crystal's structure or ground state is in some doubt; see the notes after the results.", "values": {"gap_slope_with_pressure_meV_per_GPa": 26.7, "gap_slope_with_log_volume_eV": -4.35, "least_direct_gap_slope_with_log_volume_eV": -4.35, "hydrostatic_bulk_modulus_GPa": 163}, "structure": {"cell": {"a": 16.621, "b": 5.489, "c": 7.393, "beta": 111.34}, "sites": [["La", "4i", 0.1135, 0, 0.7141], ["La", "4i", 0.2102, 0, 0.3296], ["Si", "4g", 0, 0.2367, 0], ["Si", "4i", 0.3314, 0, 0.9566], ["Si", "4i", 0.4316, 0, 0.5732], ["O", "4h", 0, 0.2976, 0.5], ["O", "4i", 0.0222, 0, 0.1703], ["O", "4i", 0.2635, 0, 0.7375], ["O", "4i", 0.2877, 0, 0.1155], ["O", "4i", 0.4761, 0, 0.8238], ["O", "8j", 0.1083, 0.2541, 0.0134], ["O", "8j", 0.1436, 0.2792, 0.4876]], "relaxed_in": "r²SCAN", "starting_structure": "a calculated one from the Materials Project"}, "ground_state": {"method": "r²SCAN", "program": "dft", "energy_above_hull_meV_per_atom": 72, "band_gap_eV": 5.13, "magnetic_order": "none"}, "notes_on_the_results": {"notes": ["With 2% less and more volume (steps of 0.02 in ln V), and the shape and atoms relaxed, the pressure changes by +3.44 and −3.06 GPa, which is a bulk modulus of 163 GPa. Each 1% of volume changes a by 0.18%, b by 0.27% and c by 0.44%, and the angles too.", "The r²SCAN gap changes by +84 meV when squeezed and by −90 meV when stretched, so dE/d ln V is −4.35 eV and dE/dP is 26.7 meV per GPa.", "The gap stays direct, so the least direct gap has nearly the same slope.", "The remaining notes are on the crystal's structure and ground state.", "The crystal's relaxation began in space group P-1 with 28 atoms in the primitive cell, and ended within 0.03 Å of the higher symmetry of space group C2/m.", "Another structure of this formula, one from the Materials Project in space group P6_3/m, lies 29 meV per atom below the crystal."]}, "run_times": {"this_property": ["r²SCAN relaxation in a fixed cell, 9 runs (28 atoms, 128 k-points): from 15 s (1 step) to 1.7 min (6 steps) on 16 vCPUs, summing to 10 min.", "r²SCAN single point with band energies, 3 runs (28 atoms): from 9 s (36 k-points, bands at 73 k-points) to 21 s (36 k-points, bands at 64 k-points) on 16 vCPUs, summing to 50 s.", "Together these used 3.0 vCPU-hours."]}}